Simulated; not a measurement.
{"formula": "Sc6IrAg5", "space_group": "Cmmm", "property": "Bader charges", "method": {"name": "r²SCAN, with Bader's analysis of the density", "program": "our DFT code", "known_error": "In our tests on over 100 crystals, our DFT code's and VASP's mean charges of an element differed by 0.01 e in the median, and by about 0.3 e at most, in perchlorates, where our DFT code's match a calculation with all the electrons."}, "notes": ["Sites are numbered by element in the order of the structure's list, and are given only where an element's atoms differ by 0.05 e or more.", "A Bader charge is not an oxidation state: in a salt it's usually smaller, and in an alloy it also counts how the atoms share the space.", "Our own script averages the atoms' charges, and gives any maximum of the density on a bond between two like atoms of a non-metal or metalloid to those atoms.", "Electrons between the atoms, as in an electride, count as an atom's unless the density has a maximum there.", "The values leave out spin–orbit coupling."], "values": {"mean_charges_e": {"Sc": 1.56, "Ir": -2.47, "Ag": -1.38}, "charges_of_unlike_sites_e": {"Ag1": -1.36, "Ag2": -1.34, "Ag3": -1.44}, "mean_basin_volumes_Å3": {"Sc": 11.6, "Ir": 30.6, "Ag": 26.3}}, "structure": {"cell": {"a": 4.77, "b": 14.351, "c": 6.771}, "sites": [["Sc", "4k", 0, 0, 0.2343], ["Sc", "8n", 0, 0.3413, 0.2428], ["Ir", "2b", 0.5, 0, 0], ["Ag", "2c", 0.5, 0, 0.5], ["Ag", "4i", 0, 0.1738, 0], ["Ag", "4j", 0, 0.1678, 0.5]], "relaxed_in": "r²SCAN", "starting_structure": "a calculated one from the Alexandria database"}, "ground_state": {"method": "r²SCAN", "program": "our DFT code", "energy_above_hull_meV_per_atom": 8, "magnetic_order": "none"}, "run_times": {"this_property": ["Our DFT code, r²SCAN single point with Bader charges (12 atoms, 384 k-points): 16 s on 16 vCPUs (AMD EPYC)."]}}